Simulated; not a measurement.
{"step": "Si2H6* → 2 SiH3*", "covered_by": "O*, 12 in the cell, or 8.9 a nm²", "face": "Ru(10-15)", "about": "Part of a network of reactions for the thermal atomic layer deposition of Ru on itself. The slab was cut from the crystal at rev-vdW-DF2's lattice (a = 2.711, c = 4.276 Å), and is 7.2 Å thick, with its lowest 50% of atoms held. It has narrow (0001) terraces, between steps of both close-packed sorts. In rev-vdW-DF2's tests of this slab with Cl, CO and an adatom, a finer k-mesh than the energies' moved an energy of adsorption by up to 0.01 eV (0.6%), a wider cell (where the site was the same) by 0.01 eV (0.6%), and more held layers by 0.13 eV (7.0%), where the percentages are of those energies' mean size.", "method": "Plane-wave PAW DFT in our DFT code. rev-vdW-DF2 made the structures and vibrations, from starts that learned potentials proposed, and r²SCAN+rVV10, optB88-vdW and RPBE are single points on those structures. optB88-vdW is close kin to rev-vdW-DF2, so their agreement shows little. RPBE has no dispersion, so it binds large fragments too weakly, to the slab and to each other. A star marks what is adsorbed. Energies are electronic, with no zero-point energy unless they say so. PET-MAD ran with D3 dispersion. The slab is Ru80, with its lowest 40 atoms held, in a cell of 1.35 nm² by 25 Å, with a dipole correction. Its k-mesh is 2×2 shifted for structures and 3×3 for energies, which are extrapolated from a Gaussian smearing of 0.2 eV. Each energy had a search for lower electronic states. rev-vdW-DF2's also tested for a magnet, and the other methods have spin only where it found one. In a bond or a structure the slab's atoms are marked (s) and the layer's (l), and z is from the slab's highest atom under the layer alone. Atoms count as bonded within 1.22 times the sum of their covalent radii plus 0.1 Å, and hollows of different stacking aren't told apart. Wavenumbers are with the slab held still, so by the reduced mass the stretch of a bond to one of its atoms is too low, by up to about half where that atom is much the lighter. The layer is held still too, so the stretch of a heavy atom's bond to one of its light atoms can be several times too low. The layer's copies are spectators, and whatever the equation names is added to them. Every structure has that same count, which stay whole on the slab but are arranged anew, and its energy is taken against the layer alone, as its own search arranged it, which needn't be the lowest way. What is added can squeeze the spectators into the rest of a small cell, which can cost more than on a wide face at this coverage. Only a metal atom that is added, bare or in a complex, may bond to spectators, and not if one of its ligands is their like. Any other bond to one counts as another species, and so as another step. Whether such a layer would form, or last at a process's temperature, isn't tested here. Each reactant and product is at its lowest found, in a cell of its own with the whole layer. But Si2H6* was sought by landing the free molecule, so a lower form may lie behind a barrier. A path may pass through such a form, and the values still count from the given one.", "the_layer_alone_in_rev-vdW-DF2": {"copies_by_their_bonds": {"O to 3 Ru": 8, "O to 2 Ru": 4}}, "search": "The learned potential PET-MAD began 36 scans and 80 guesses with the bonds half made, tried tops in 48 further arrangements of the spectators, and refined the lowest. DFT tried 2 of its lowest paths, and a lower one may exist. Moves between sites, of the spectators too, are taken to be faster than the step.", "known_errors": ["Against 15 barriers of small molecules on Ru, Rh, Ir and NiAl, derived from measurements (three are those of functionals that match molecular beams, one of them RPBE), the mean absolute error was 0.41 eV (46% of the mean size) in rev-vdW-DF2, 0.50 (55%) in r²SCAN+rVV10, 0.35 (39%) in optB88-vdW and 0.16 (18%) in RPBE. On average rev-vdW-DF2 put the 7 from the gas 0.56 eV (77%) too low, the 5 splittings on the surface 0.29 eV (31%) too low and the 3 recombinations 0.28 eV (22%) too high. In rev-vdW-DF2, 29 differences between them of over 0.2 eV (0.87 on average) were 58% off, and 86% had the right sign. So rev-vdW-DF2 missed our pass mark (0.2 eV and 25%, with differences under 50% off and 85% right in sign). RPBE met it. Trends between faces are barely tested. No measured case had a halogen, a precursor or a large ligand, or was on Mo or a silicide.", "That check is of clean faces. Among spectators only two values were checked, water's binding among O on Ru and CO's barrier to burning among O on Rh (with 0.44 of a layer, against the measured 0.5), and the mean absolute error was 0.18 eV (20% of the mean size) in rev-vdW-DF2, 0.33 (37%) in r²SCAN+rVV10, 0.18 (21%) in optB88-vdW and 0.27 (30%) in RPBE. These are too few for a pass.", "A lower arrangement may exist. A fragment that is no step's reactant has seldom had such a start.", "Of 161 random states and tops on covered faces, a search twice as long from another seed found one lower by over 0.1 eV for 29 (18%), by 1.12 eV at most, and only a higher one for 25. It found one for 1 of the 2 that had none.", "In 14 random cases with no spin in the narrower cells, VASP's r²SCAN+rVV10 gave the saddles' heights over their two ends within 0.008 eV of this program's on average (1.0% of their mean size), and 0.04 eV at worst."], "outcome": "The top is a saddle that was converged on DFT's forces, with a negative curvature along its mode. DFT relaxations from its two sides gave the structures before and after it. Those could stop at 0.05 eV/Å, so either may be a shelf and no true minimum.", "top_above_the_reactants_eV": {"covered": {"rev-vdW-DF2": 0.49, "r²SCAN+rVV10": 0.51, "optB88-vdW": 0.57, "RPBE": 0.51, "range": "0.08 eV, 15% of their mean size (0.08 eV without RPBE)"}}, "top_above_the_free_molecule_eV": {"covered": {"rev-vdW-DF2": -0.65, "r²SCAN+rVV10": -0.89, "optB88-vdW": -0.54, "RPBE": 0.54, "range": "1.43 eV, 218% of their mean size (0.35 eV without RPBE)", "signs": "differ, but only by RPBE's"}}, "top_above_the_products_eV": {"covered": {"rev-vdW-DF2": 3.19, "r²SCAN+rVV10": 3.68, "optB88-vdW": 2.85, "RPBE": 2.53, "range": "1.15 eV, 38% of their mean size (0.83 eV without RPBE)"}}, "reaction_energy_eV": {"covered": {"rev-vdW-DF2": -2.69, "r²SCAN+rVV10": -3.17, "optB88-vdW": -2.29, "RPBE": -2.02, "range": "1.15 eV, 45% of their mean size (0.88 eV without RPBE)", "signs": "agree"}}, "entrance": "PET-MAD pressed the molecule through the layer onto the slab and lifted it off in several ways, and DFT relaxed only the highest point of the lowest one or two, with the height of its centre held and springs that keep its bonds from stretching far, which can raise it. A point whose layer then moved by over 0.8 Å is passed over, so the easiest way in may be lower. It lay 3.5 Å from the slab, and at -0.26 eV against the free molecule in rev-vdW-DF2. So no clear barrier over the gas was seen, but the potential may hide one further in.", "rates": {"about": "By transition-state theory, at kT/h over the highest in free energy of the top and the two sides, with no tunnelling, diffusion or count of equivalent paths. Where two fragments meet, a constant is per site, and is to be multiplied by both coverages. The adsorbate's atoms vibrate harmonically on a rigid slab, with imaginary modes and those under 50 cm⁻¹ raised to that, which understates the entropy of what is loosely bound. They leave out the layer's own vibrations and the entropy of its arrangements.", "°C": [200, 300, 400], "forward": {"rev-vdW-DF2_zero_point_change_to_the_top_eV": -0.03, "rev-vdW-DF2_prefactor_over_the_top_at_300_°C_per_s": "4.4e+12", "log10_rate_constant_per_s": {"rev-vdW-DF2": [7.7, 8.6, 9.2], "r²SCAN+rVV10": [7.5, 8.5, 9.1], "optB88-vdW": [6.9, 7.9, 8.7], "RPBE": [7.5, 8.4, 9.1], "range": [0.8, 0.7, 0.5], "range_without_RPBE": [0.8, 0.7, 0.5]}}, "backward": {"rev-vdW-DF2_zero_point_change_to_the_top_eV": -0.03, "rev-vdW-DF2_prefactor_over_the_top_at_300_°C_per_s": "1.3e+14", "log10_rate_constant_per_s": {"rev-vdW-DF2": [-19.6, -13.6, -9.4], "r²SCAN+rVV10": [-24.8, -17.9, -13.1], "optB88-vdW": [-16.1, -10.7, -7.0], "RPBE": [-12.6, -7.8, -4.5], "range": [12.2, 10.1, 8.6], "range_without_RPBE": [8.7, 7.2, 6.1]}}, "from_the_gas": {"about": "Of an ideal gas that is trapped at every collision, and then either leaves or takes this step, on 15 sites a nm². It assumes a free way to where the path begins, which may be a ready hole in the layer, so the real chance may be orders of magnitude lower.", "collisions_per_site_and_s_at_10_Pa": [10000.0, 9300.0, 8600.0], "log10_chance_per_collision_if_the_way_in_is_free": {"rev-vdW-DF2": [0.0, 0.0, 0.0], "r²SCAN+rVV10": [0.0, 0.0, 0.0], "optB88-vdW": [0.0, -0.1, -0.3], "RPBE": [-9.9, -8.8, -8.0], "range": [9.9, 8.8, 8.0], "range_without_RPBE": [0.0, 0.1, 0.3]}}}, "in_rev-vdW-DF2": {"apart": {"Si2H6*": "Si to 1 Ru (×2); H to 1 Ru (×2)", "SiH3*": "Si to 5 Ru; H to 1 Ru (×2)"}, "along_the_path": {"before": {"eV_against_the_top_on_the_structures_mesh": -0.45, "parting_Si1–Si5_Å": 2.35, "bonded": "Si to 2 Ru; H to 1 Ru (×2)"}, "top": {"eV_against_the_top_on_the_structures_mesh": 0.0, "parting_Si1–Si5_Å": 2.46, "bonded": "Si to 2 Ru; H to 1 Ru (×2)"}, "after": {"eV_against_the_top_on_the_structures_mesh": -1.46, "parting_Si1–Si5_Å": 3.52, "bonded": "Si to 5 Ru; H to 1 Ru (×2); Si to 1 Ru"}}, "at_the_top": {"bonds_to_the_slab_Å": {"Si1–Ru(s)": [2.32, 2.37], "H2–Ru(s)": [1.69], "H4–Ru(s)": [1.66]}, "own_bonds_Å": {"Si1–H2": 1.77, "Si1–H3": 1.49, "Si1–Si5": 2.46, "Si5–H6": 1.49, "Si5–H7": 1.49, "Si5–H8": 1.5}, "bader_charge_e": 0.53, "bader_charges_e": {"Si1": 1.4, "H2": -0.3, "H3": -0.59, "H4": -0.16, "Si5": 2.03, "H6": -0.62, "H7": -0.62, "H8": -0.61}, "work_function_eV": {"the_layer_alone": 6.38, "with_it": 5.84}, "wavenumbers_cm-1": "170i 44 55 145 222 264 347 423 429 468 586 591 638 651 803 889 900 903 1676 1764 2131 2163 2176 2190", "to_the_nearest_spectators_Å": ["H4–O(l) 2.17", "H2–O(l) 2.26", "H2–O(l) 2.53"], "structure_Å": "Si1 0.00 0.00 1.18; H2 -0.01 1.77 1.08; H3 -1.33 -0.19 1.81; H4 0.49 -1.86 0.99; Si5 1.81 0.05 2.84; H6 3.18 0.26 2.29; H7 1.72 -1.23 3.59; H8 1.41 1.22 3.69; Ru(s) 1.51 -1.18 -0.13; Ru(s) 1.14 1.60 -0.15; O(l) -1.10 -2.78 -0.19; O(l) -1.73 2.55 -0.16; O(l) 2.17 3.03 0.80"}}, "doubts": ["Some of these results are doubtful; see the notes after them."], "notes_on_the_results": {"doubts": ["On PET-MAD 20 of 56 starts of Si2H6* broke up, so it may split where it reaches the slab, as most of those starts put it in a ready hole in the layer. Its state is only the lowest that stayed whole.", "In rev-vdW-DF2 3 of 5 starts of SiH3* on the clean face didn't stay as they were. The lowest of those became SiH* + 2 H*, 0.84 eV below the given state, which may be short-lived."]}, "run_times": ["a search for a fragment's layers with the learned potential PET-MAD (112 atoms): 3,385 s on 16 vCPUs (AMD EPYC).", "anneals by molecular dynamics, and relaxations with a learned potential, and not DFT (92 atoms): 122 s on one shared H100.", "relaxations with a learned potential, and not DFT (92 atoms): 2 s on one shared H100.", "rev-vdW-DF2 relaxation of a slab in our DFT code, 5 runs (92 atoms): 61 to 133 s each on 16 vCPUs (AMD EPYC).", "rev-vdW-DF2 single point on a slab in our DFT code, with a search for lower electronic states, 4 runs (92 to 100 atoms): 26 to 1,300 s each on 16 vCPUs (AMD EPYC, Intel Xeon).", "a search for a fragment's poses with the learned potential PET-MAD (88 atoms): 256 s on 16 vCPUs (Intel Xeon).", "a search for a fragment's poses among spectators with the learned potential PET-MAD (100 atoms): 765 s on 16 vCPUs (AMD EPYC).", "a search for a step's saddles with the learned potential PET-MAD (100 atoms): 4,040 s on 16 vCPUs (Intel Xeon).", "rev-vdW-DF2 search for a saddle and its ends in our DFT code, with the learned potential PET-MAD choosing the steps (100 atoms): 2,496 s on 16 vCPUs (Intel Xeon).", "r²SCAN+rVV10 single point on a slab in our DFT code, with a search for lower electronic states, 2 runs (92 to 100 atoms): 212 to 371 s each on 16 vCPUs (AMD EPYC).", "optB88-vdW single point on a slab in our DFT code, with a search for lower electronic states, 2 runs (92 to 100 atoms): 192 to 275 s each on 16 vCPUs (Intel Xeon).", "RPBE single point on a slab in our DFT code, with a search for lower electronic states, 2 runs (92 to 100 atoms): 81 to 131 s each on 16 vCPUs (AMD EPYC, Intel Xeon).", "rev-vdW-DF2 force constants of an adsorbate by finite differences in our DFT code, 2 runs (100 atoms): 749 to 1,041 s each on 16 vCPUs (Intel Xeon)."]}